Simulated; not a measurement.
{"formula": "Ga4AsP3", "space_group": "P-43m", "property": "point defect", "of": {"defect": "interstitial H"}, "method": {"name": "HSE06 supercell at one k-point, with the atoms held where r²SCAN left them after a search in PBEsol, and corrected for its size", "program": "VASP 6.6.1, with our DFT code for the band gap and the permittivities, and pydefect 0.10.1 for the correction", "known_error": "Hydrogen's levels were 0.09 eV from measured ones on average in eight semiconductors."}, "notes": ["Charges from +1 to −1 were calculated, in a supercell of 48 atoms whose images lie 9.5 Å apart. There, at one mean-value k-point, away from Γ, VASP relaxed twelve defect structures with PBEsol, and then, with r²SCAN, the best at each charge that the defect held. A relaxation stops, often at its first step in the second functional, once it is predicted to gain under 4 meV more in the first or 8 meV in the second, and that gain is counted. One that runs out of steps may have up to 50 meV left. The size correction (after Kumagai and Oba) uses a static permittivity of 11.8.", "Only its likeliest places were calculated, so a lower one may have been missed. Only the nearest neighbours are listed, so longer bonds may be left out.", "The remaining notes are on the crystal's structure and ground state.", "The gap in r²SCAN is typically 20 to 30% too narrow, by our tests."], "structure": {"cell": {"a": 5.505}, "sites": [["Ga", "4e", 0.2542, 0.2542, 0.2542], ["As", "1a", 0, 0, 0], ["P", "3c", 0, 0.5, 0.5]], "relaxed_in": "r²SCAN", "starting_structure": "an ordered model of a disordered alloy, made by putting other elements into a structure from the Materials Project or the Crystallography Open Database and relaxing it with the learned potential PET-OMat"}, "values": {"host_band_gap_eV": 1.94, "stable_charges": [1, -1], "transition_levels": [{"charges": "+1/-1", "above_valence_band_eV": 1.19, "below_conduction_band_eV": 0.75}]}, "ground_state": {"method": "r²SCAN", "program": "our DFT code", "energy_above_hull_meV_per_atom": 6, "magnetic_order": "none"}, "notes_on_the_results": {"notes": ["VASP then ran HSE06 on three of the defect's structures and on the perfect cell, with the atoms held. Those are the states that were stable in r²SCAN or might become so, and the hybrid hasn't tested any other charge. The valence-band top is the perfect cell's highest level, moved by r²SCAN's step from its k-point to the true top, and the gap of 1.9 eV is HSE06's by our DFT code.", "As the Fermi level rises through the gap, the defect's charge goes from +1 to −1. (+1/−1) lies 1.19 eV above the valence-band top and 0.75 eV below the conduction-band bottom. It takes more than one electron at once (negative U), and there the charge 0 lies 0.68 eV higher.", "Counting from the valence-band top, the study from r²SCAN's energies, in the same gap, has (+1/−1) at 1.11 eV.", "At a charge of +1, it has 1 P at 1.42 Å. At a charge of −1, it has 1 Ga at 1.74 Å."]}, "run_times": {"this_property": ["Our DFT code, r²SCAN single point (8 atoms, 54 k-points): 8 s on 4 vCPUs (AMD EPYC).", "Our DFT code, HSE06 single point with band energies (8 atoms, 54 k-points, bands at 1 k-point): 14 s on 16 vCPUs (AMD EPYC).", "Our DFT code, r²SCAN single point with band energies (8 atoms, 108 k-points, bands at 4 k-points): 9 s on 4 vCPUs (AMD EPYC).", "Our DFT code, r²SCAN DFPT Γ-point phonons, permittivity and Born charges with their ground state (8 atoms, 5×5×5 k-mesh, 7×7×7 k-mesh for the density and further k-points of its own for the field's response): 32 s on 16 vCPUs (AMD EPYC).", "pydefect, finite-size charge corrections, 14 runs: 2 to 3 s each on 4 vCPUs, summing to 30 s.", "Its runs, timed or not, include those on the perfect crystal, and the semilocal search for the defect's structures."]}}